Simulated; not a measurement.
{"formula": "Ca2AgGa4Al3", "space_group": "P-4m2", "property": "relaxed structure and formation energy", "method": {"name": "r²SCAN", "program": "dft", "known_error": "On alloys and other crystals with few anions or none in our tests, it missed measured formation enthalpies by 0.05 eV per atom and volumes by 1.5% on average. Its competing phases and elements may have used any of our builds. Put on one zero, their energies agreed within 0.13 meV per atom in nine of ten, but about one magnetic run in fifty ended in another state."}, "notes": ["A learned potential took the relaxation's first steps, and DFT finished it. No distortion of lower symmetry was looked for, except any that an order of spins or orbitals brings, so the crystal may be unstable against one.", "The hull is built from a list of measured and predicted phases of these elements, in the same method. Most of those were relaxed by a learned potential and then loosely by DFT, which in a few left the potential's cell as it was.", "In our tests the cohesive energies of 22 transition metals missed by 0.4 eV per atom on average, and a compound carries its elements' errors in proportion.", "The states at the Fermi level are averaged over about 0.1 eV.", "A label such as Ga1 counts that element's sites, in the structure's order.", "The formation energy is relative to fcc Ca, fcc Ag, α-Ga and fcc Al.", "Our list of phases has no other structure of this formula, so none was compared."], "values": {"formation_energy_eV_per_atom": -0.363, "energy_above_hull_meV_per_atom": 39, "cohesive_energy_eV_per_atom": 3.28, "band_gap_eV": 0.0, "states_at_fermi_level_per_eV_per_atom": 0.22, "unenhanced_sommerfeld_coefficient_mJ_per_K2_per_mol_of_atoms": 0.52, "density_g_per_cm3": 4.53, "volume_Å3_per_atom": 20.09, "magnetic_order": "none", "dimensions_of_bonding": 3, "is_polar": false, "nearest_neighbours_Å": {"Ga–Al": 2.49, "Ag–Ga": 2.63, "Ca–Ga": 3.24}, "neighbours": {"Ca": "8 Ga (4 at 3.24 and 4 at 3.50 Å), 6 Al (4 at 3.27 and 2 at 3.49 Å) and 2 Ag at 3.49 Å", "Ag": "4 Ga at 2.63 Å, 4 Al at 3.01 Å and 4 Ca at 3.49 Å [distorted cuboctahedron]", "Ga1 and Ga2": "4 Al at 2.61 Å, 4 Ga at 3.01 Å and 4 Ca at 3.50 Å [distorted cuboctahedron]", "Ga3": "3 Al (1 at 2.49 and 2 at 2.63 Å), 2 Ag at 2.63 Å and 4 Ca at 3.24 Å", "Al1": "4 Ga at 2.63 Å, 4 Ag at 3.01 Å and 4 Ca at 3.49 Å [distorted cuboctahedron]", "Al2": "5 Ga (1 at 2.49 and 4 at 2.61 Å) and 4 Ca at 3.27 Å"}, "lowest_mixture_of_other_formulas": [{"formula": "CaGa2Al2", "space_group": "I4/mmm", "share_of_atoms": 0.5, "formation_energy_eV_per_atom": -0.405, "structure_is_from": "the Materials Project"}, {"formula": "CaAgGa2Al", "space_group": "I-4m2", "share_of_atoms": 0.5, "formation_energy_eV_per_atom": -0.398, "structure_is_from": "Alexandria"}], "energy_above_that_mixture_meV_per_atom": 39}, "structure": {"cell": {"a": 4.256, "c": 11.091}, "sites": [["Ca", "2g", 0, 0.5, 0.2491], ["Ag", "1a", 0, 0, 0], ["Ga", "1c", 0.5, 0.5, 0.5], ["Ga", "1d", 0, 0, 0.5], ["Ga", "2g", 0, 0.5, 0.8603], ["Al", "1b", 0.5, 0.5, 0], ["Al", "2g", 0, 0.5, 0.6358]], "relaxed_in": "r²SCAN", "before_relaxation": {"source": "a calculated one from the Alexandria database", "space_group": "P-4m2", "cell": {"a": 4.298, "c": 11.141}, "sites": [["Ca", "2g", 0, 0.5, 0.2492], ["Ag", "1a", 0, 0, 0], ["Ga", "1c", 0.5, 0.5, 0.5], ["Ga", "1d", 0, 0, 0.5], ["Ga", "2g", 0, 0.5, 0.8603], ["Al", "1b", 0.5, 0.5, 0], ["Al", "2g", 0, 0.5, 0.6359]]}}, "notes_on_the_results": {"notes": ["No moments survive from a start with parallel spins."]}, "run_times": {"relaxation_and_ground_state": ["The learned potential PET-MAD, first guess at the structure, which DFT may not use (10 atoms): 11 s on 4 vCPUs (AMD EPYC).", "r²SCAN single point, 4 runs (10 atoms): from 11 s (192 k-points, light settings) to 25 s (432 k-points) on 4 vCPUs (AMD EPYC), summing to 73 s.", "r²SCAN relaxation (10 atoms, 196 k-points, 6 steps): 8 s on 16 vCPUs (AMD EPYC).", "r²SCAN single point with band energies (10 atoms, 256 k-points, bands at 121 k-points): 11 s on 16 vCPUs (AMD EPYC).", "Together these used 11 vCPU-minutes."]}}